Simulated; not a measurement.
{"formula": "CoTiF6", "space_group": "C2/m", "property": "Bader charges", "method": {"name": "r²SCAN+U (U = 2.3 eV on Co and 1.4 eV on Ti), with Bader's analysis of the density", "program": "our DFT code", "known_error": "In our tests on over 100 crystals, our DFT code's and VASP's mean charges of an element differed by 0.01 e in the median, and by about 0.3 e at most, in perchlorates, where our DFT code's match a calculation with all the electrons."}, "notes": ["A Bader charge is not an oxidation state: in a salt it's usually smaller, and in an alloy it also counts how the atoms share the space.", "Our own script averages the atoms' charges, and gives any maximum of the density on a bond between two like atoms of a non-metal or metalloid to those atoms.", "The remaining notes are on the crystal's structure and ground state.", "In our tests on five chlorides and bromides, the gap in r²SCAN with a U was up to 1.5 eV too narrow. We have tested no fluoride, whose gap may be several eV too narrow.", "r²SCAN+U can choose the wrong magnetic order, or give one to a crystal that really has none."], "structure": {"cell": {"a": 9.148, "b": 5.543, "c": 5.275, "beta": 124.35}, "sites": [["Co", "2a", 0, 0, 0], ["Ti", "2d", 0, 0.5, 0.5], ["F", "4i", 0.2616, 0, 0.1667], ["F", "8j", 0.0492, 0.2611, 0.3074]], "relaxed_in": "r²SCAN+U (U = 2.3 eV on Co and 1.4 eV on Ti)", "starting_structure": "a calculated one from the Alexandria database"}, "values": {"mean_charges_e": {"Co": 1.62, "Ti": 2.61, "F": -0.7}, "mean_basin_volumes_Å3": {"Co": 9.1, "Ti": 6.5, "F": 15.0}}, "ground_state": {"method": "r²SCAN+U", "program": "our DFT code", "energy_above_hull_meV_per_atom": 0, "magnetic_order": "antiferromagnetic"}, "notes_on_the_results": {"notes": ["The basins leave out 4% of the cell, where the density is under 0.001 electrons per bohr³."]}, "run_times": {"this_property": ["Our DFT code, r²SCAN+U single point with Bader charges (16 atoms, 192 k-points, spin-polarised): 17 s on 16 vCPUs (AMD EPYC)."]}}